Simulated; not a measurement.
{"formula": "Li2V2F7", "space_group": "P-1", "property": "altermagnetism and spin splitting", "method": {"name": "r²SCAN+U (U = 1 eV on V)", "program": "dft", "known_error": "Its classing of a given order agreed with a second analysis for all 137 antiferromagnets in our tests, so it is as sure as the calculated order and structure."}, "notes": ["These values belong to the calculated collinear order, which may well not be the real one, and another order would have others.", "In the calculated order, spins are opposed in all of the V1–V1 pairs at 3.08 Å and in all of the V1–V2 pairs at 3.10 Å. An element's sites are numbered as they come in the structure. The real crystal's pattern can be another.", "The remaining notes are on the crystal's structure and ground state.", "In our tests on five chlorides and bromides, the gap in r²SCAN with a U was up to 1.5 eV too narrow. We have tested no fluoride, whose gap may be several eV too narrow.", "r²SCAN+U can choose the wrong magnetic order, or give one to a crystal that really has none."], "caution": "The crystal's structure or ground state is in some doubt; see the notes after the results.", "values": {"is_altermagnet": false, "largest_spin_moment_within_a_sphere_μB": 1.88}, "structure": {"cell": {"a": 5.291, "b": 6.726, "c": 8.395, "alpha": 71.53, "beta": 76.06, "gamma": 84.45}, "sites": [["Li", "2i", 0.129, 0.0267, 0.25], ["Li", "2i", 0.3332, 0.7613, 0.9016], ["V", "2i", 0.1828, 0.4892, 0.3295], ["V", "2i", 0.2909, 0.283, 0.8156], ["F", "2i", 0.0641, 0.2185, 0.3648], ["F", "2i", 0.0879, 0.6194, 0.102], ["F", "2i", 0.1685, 0.0146, 0.8201], ["F", "2i", 0.1984, 0.4089, 0.5804], ["F", "2i", 0.3287, 0.7717, 0.2922], ["F", "2i", 0.362, 0.1844, 0.0452], ["F", "2i", 0.4403, 0.5654, 0.7789]], "relaxed_in": "r²SCAN+U (U = 1 eV on V)", "starting_structure": "a calculated one from the Materials Project"}, "ground_state": {"method": "r²SCAN+U", "program": "dft", "energy_above_hull_meV_per_atom": 72, "magnetic_order": "antiferromagnetic", "kind_of_order_is_decided_in_this_method": false}, "notes_on_the_results": {"notes": ["It isn't an altermagnet, since an inversion takes one spin's atoms to the other's, which makes the two spins' bands the same at every k-point. None of the orders that were searched is one.", "The remaining notes are on the crystal's structure and ground state.", "The magnetic order is undecided, since the lowest states are too close to rank with confidence."]}}